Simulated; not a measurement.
{"formula": "In2TeSe2", "space_group": "I4_1md", "property": "point defect", "of": {"defect": "F on Se's site"}, "method": {"name": "r²SCAN+rVV10 supercell at one k-point, searched from several starting structures in PBEsol, corrected for its size, and set against HSE06's band edges", "program": "VASP 6.6.1, with our DFT code for the band edges and the permittivity, and pydefect 0.10.1 for the correction", "known_error": "Twenty donors' levels were 0.15 eV from measured ones on average, but the seven deeper than 0.1 eV were 0.4 off and the worst 1.4; formation energies were 0.5 eV off for Schottky and Frenkel pairs, nearly all in halides, and a like calculation of neutral oxygen vacancies was 0.8 eV off."}, "notes": ["Charges from +1 to −1 were calculated, in a supercell of 50 atoms whose images lie 11.4 Å apart. There, at one mean-value k-point, away from Γ, VASP relaxed eleven defect structures with PBEsol, and then, with r²SCAN+rVV10, the best at each charge that the defect held. A relaxation stops, often at its first step in the second functional, once it is predicted to gain under 4 meV more in the first or 8 meV in the second, and that gain is counted. One that runs out of steps may have up to 50 meV left. The size correction (after Kumagai and Oba) uses a static permittivity of 7.5 to 9.4 by axis.", "Only the nearest neighbours are listed, so longer bonds may be left out.", "The remaining notes are on the crystal's structure and ground state.", "The gap in r²SCAN+rVV10 is typically 20 to 30% too narrow, by our tests.", "With spin–orbit coupling a gap in r²SCAN+rVV10 is usually too narrow, so it needn't be nearer the real one than the gap without."], "structure": {"cell": {"a": 7.698, "c": 11.441}, "sites": [["In", "8b", 0, 0.2301, 0], ["Te", "4a", 0, 0, 0.5944], ["Se", "8b", 0, 0.2458, 0.2265]], "relaxed_in": "r²SCAN+rVV10", "starting_structure": "a calculated one, made by putting other elements into a structure from the Materials Project or the Crystallography Open Database and relaxing it with the learned potential PET-OMat"}, "values": {"host_band_gap_eV": 2.2, "stable_charges": [1, -1], "transition_levels": [{"charges": "+1/-1", "above_valence_band_eV": 1.29, "below_conduction_band_eV": 0.91}], "formation_energy_with_fermi_level_at_valence_band_top_eV": {"+1": -0.03, "-1": 2.56}, "formation_energy_with_fermi_level_in_mid_gap_eV": 1.07, "growth_for_these_energies": {"favours_the_defect": "most", "chemical_potentials_from_elements_at_0_K_eV": {"F": -3.56, "Se": -0.7}, "in_equilibrium_with": ["the phases into which the crystal would decompose, in its place", "solid In₂Te₃ from our own calculations", "solid In₂Se₃ (structure by analogy)", "solid InF₃ from the Materials Project", "solid In₇Te₁₀ from the Materials Project"]}}, "ground_state": {"method": "r²SCAN+rVV10", "program": "our DFT code", "energy_above_hull_meV_per_atom": 9, "magnetic_order": "none"}, "notes_on_the_results": {"notes": ["Aligned by the mean electrostatic potential, HSE06's valence-band top lies 0.25 eV below r²SCAN+rVV10's, and its conduction-band bottom 0.20 eV above r²SCAN+rVV10's, whose gap is 1.76 eV with the supercell's settings. These values leave out spin–orbit coupling, which narrows the ground state's gap by 0.16 eV. Unless it is said below, a deep level stays put while those edges move, so its depth changes by that edge's shift.", "The level (+1/−1) takes more than one electron at once (negative U), and there the charge 0 lies 0.17 eV higher with its electron self-trapped (and its self-interaction taken out).", "At a charge of +1, it has 3 In at 2.24 to 2.37 Å, where Se had 3 In at 2.59 to 2.65 Å, and lies 1.0 Å off the site. At a charge of −1, it has 2 In at 2.11 to 2.29 Å, where Se had 3 In at 2.59 to 2.65 Å (of which 1 In is now 3.21 Å away), and lies 1.3 Å off the site, and 2 In atoms have moved 0.6 to 0.7 Å off their sites.", "These energies put the crystal 9 meV per atom above its competing phases of other formulas, which is within the functional's error, so it is taken as level with them, which narrows the chemical potentials' range or fixes them.", "The following capture's numbers are only for information, and aren't settled, since one of its two states is never stable. At a charge of 0 the defect can capture a hole from the valence-band top, which frees 1.46 eV. The atoms then move, by 10.3 amu^½ Å in mass-weighted distance, and give 0.81 eV to phonons, so the emission peaks at 0.65 eV. Of that relaxation, 0.08 eV is the correction for the cell's size, mostly for the ions' polarisation beyond it. The motion and its forces are only those within the cell. By the forces that set off that motion, the phonons' mean energy is 15 meV, and so the Huang–Rhys factor is 54. That makes the band 0.26 eV wide at half its height in the cold, and 0.49 eV at 300 K. The two states' parabolas cross 0.13 eV up, which is the classical barrier to capture without light. Any error in HSE06's gap passes into these energies. This capture is at the level (+1/0), 1.46 eV above the valence-band top and 0.74 eV below the conduction-band bottom. That isn't among the levels above, since the state at a charge of 0 misses being stable by 0.17 eV where it comes nearest. In that state the electron traps itself. 38% of its orbital is on one In, with 22% on one Te and 18% in all on two Se nearby. The In's bond to F, of 2.35 Å, lengthens by 0.29 Å, its 2 bonds to Se, of 2.57 to 2.62 Å, lengthen by 0.15 Å, and its bond to Te, of 2.71 Å, lengthens by 0.17 Å. The In moves 0.57 Å relative to those neighbours.", "With the Fermi level at the valence-band top, the formation energy is 1.43 eV at a charge of 0. By these runs that charge is never stable.", "F₂ is taken as no richer than at 1000 K and 1 bar, and all else is at 0 K. With the Fermi level less than 0.03 eV above the valence-band top its energy is below zero, so it would form until it had pushed the Fermi level back."]}, "run_times": {"this_property": ["Our DFT code, r²SCAN single point, 2 runs (10 atoms): 5 s (3×3×3 k-mesh) and 22 s (5×5×5 k-mesh) on 4 vCPUs.", "Our DFT code, r²SCAN single point with band energies (10 atoms, 3×3×3 k-mesh, bands at 42 k-points): 10 s on 16 vCPUs (Intel Xeon).", "Our DFT code, r²SCAN single point with band energies, 2 runs (10 atoms): 6 s (3×3×3 k-mesh, bands at 3 k-points) and 13 s (75 k-points, bands at 4 k-points) on 4 vCPUs.", "Our DFT code, HSE06 single point with band energies (10 atoms, 3×3×3 k-mesh, bands at 1 k-point): 40 s on 16 vCPUs (Intel Xeon).", "Our DFT code, r²SCAN DFPT Γ-point phonons, permittivity and Born charges with their ground state (10 atoms, 75 k-points, further k-points of its own for the field's response): 46 s on 16 vCPUs (AMD EPYC).", "pydefect, finite-size charge corrections, 15 runs: 2 to 4 s each on 4 vCPUs, summing to 40 s.", "Its runs, timed or not, include those on the perfect crystal, and any on an element, but not those behind its hull of competing phases."]}}